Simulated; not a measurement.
{"formula": "InN", "space_group": "F-43m", "property": "Seebeck coefficient against doping and temperature", "of": {"carriers": "electrons"}, "method": {"name": "Boltzmann equation at a constant relaxation time, on HSE06's bands with spin–orbit coupling, as our own script fitted them to its levels and r²SCAN's", "program": "The DFT code and BoltzTraP2 26.3.1", "known_error": "In our tests on five undoped semimetals at 300 K, it had the wrong sign in two, and missed the measured coefficients by 8 to 79 μV/K, while it gave another, Fe₂VAl, a false gap of about 1 eV. In later tests with the DFT code on ScAs and WSi₂, whose bands overlap by over 1 eV, it had the right signs, and missed their small coefficients by up to 7 μV/K. In our tests on 16 doped crystals with gaps under 1 eV in r²SCAN, it missed 66 measured coefficients by 20 μV/K in the median, and nine in ten by under 70."}, "notes": ["BoltzTraP2 interpolated the bands from 139 k-points that symmetry leaves distinct, and misses further points near the edges by about 2 meV.", "The undoped values hang on the gap, and the coefficient above all on the assumption that electrons and holes have the same relaxation time. At 300 K they hold only for a perfect crystal, since a real one's defects can outnumber so few carriers. At 300 K the coefficient can be tens of μV/K off, since the sums count no state over 18 kT from the Fermi level.", "Each mass is that of one parabolic band with as many electrons and the same conductivity or Seebeck coefficient. Those are of the electrons alone, and count the undoped crystal's own among them.", "While one sign of carrier conducts, the coefficient depends on how the relaxation time changes with energy, and not on its length. The second set of values has scattering in proportion to the density of states, which in doped crystals missed measurements by more, nearly always falling short, and sometimes had the wrong sign.", "The highest power factor is sought among the dopings of 10¹⁷ to 10²¹ per cm³ that give the coefficient the carriers' own sign, and leave the Fermi level within 0.5 eV of the gap.", "Doping only moves the Fermi level in the static crystal's bands, which is crude at 10²¹ per cm³. Phonon drag and polarons are left out, and whether the crystal can be so doped or so heated isn't calculated."], "caution": "Some of these results are doubtful; see the notes after them.", "structure": {"cell": {"a": 4.999}, "sites": [["In", "4a", 0, 0, 0], ["N", "4c", 0.25, 0.25, 0.25]], "relaxed_in": "r²SCAN", "starting_structure": "a calculated one from the Open Quantum Materials Database"}, "values": {"net_doping_per_cm3": [1e+18, 1e+19, 1e+20, 1e+21], "seebeck_coefficient_microvolt_per_K": {"300 K": [-138, -45, null, null], "600 K": [-222, -89, null, null], "900 K": [-192, -129, null, null]}, "seebeck_coefficient_with_scattering_by_density_of_states_microvolt_per_K": {"300 K": [-84, -11, null, null], "600 K": [-154, -30, null, null], "900 K": [-157, -55, null, null]}, "conductivity_over_relaxation_time_1e18_per_ohm_m_s": {"300 K": [0.44, 3.0, null, null], "600 K": [0.38, 2.8, null, null], "900 K": [0.65, 2.6, null, null]}, "undoped_seebeck_coefficient_microvolt_per_K": {"300 K": -641, "600 K": -286, "900 K": -178}, "undoped_seebeck_coefficient_with_scattering_by_density_of_states_microvolt_per_K": {"300 K": -698, "600 K": -302, "900 K": -181}, "undoped_conductivity_over_relaxation_time_1e18_per_ohm_m_s": {"300 K": 0.00026, "600 K": 0.068, "900 K": 0.49}, "undoped_carriers_of_each_sign_per_cm3": {"300 K": 500000000000000.0, "600 K": 1.6e+17, "900 K": 1.4e+18}, "fermi_level_above_the_conduction_band_bottom_eV": {"300 K": [0.06, 0.24, null, null], "600 K": [0.02, 0.22, null, null], "900 K": [0.01, 0.2, null, null]}, "conductivity_mass_in_electron_masses": {"300 K": [0.065, 0.095, null, null], "600 K": [0.075, 0.1, null, null], "900 K": [0.089, 0.11, null, null]}, "seebeck_mass_in_electron_masses": {"300 K": [0.054, 0.07, null, null], "600 K": [0.06, 0.073, null, null], "900 K": [0.068, 0.078, null, null]}, "highest_power_factor_over_relaxation_time_1e10_W_per_m_K2_s": {"300 K": 0.83, "600 K": 2.4, "900 K": 4.5}, "doping_at_that_power_factor_per_cm3": {"300 K": 1e+18, "600 K": 5e+18, "900 K": 2e+19}, "seebeck_coefficient_at_that_power_factor_microvolt_per_K": {"300 K": -136, "600 K": -125, "900 K": -110}, "gap_of_these_bands_eV": 0.48}, "ground_state": {"method": "r²SCAN", "program": "dft", "energy_above_hull_meV_per_atom": 13, "magnetic_order": "none"}, "notes_on_the_results": {"notes": ["The bands are r²SCAN's, corrected by a fit to HSE06's own levels at 84 k-points. Near the edges the fit misses a point that is left out of it by about 7 meV, on average.", "The bands have a gap of 0.48 eV, against next to no gap or overlap in r²SCAN with spin–orbit coupling.", "Within 0.3 eV of their bottom, the conduction bands have minima at Γ (one valley).", "If the real crystal has a gap, even HSE06 may leave it too narrow or closed, since the structure was relaxed without one, which can move the bonds that set it.", "The undoped crystal's own electrons and holes change the coefficient by 10 μV/K or more up to 10¹⁸ per cm³ at 900 K, and the second set's often at heavier doping and lower temperature too. Those values hang on the gap, and on giving electrons and holes the same relaxation time.", "A null Seebeck coefficient at one doping is where the Fermi level would lie over 0.5 eV beyond the gap, which wasn't calculated.", "The remaining notes are on the crystal's structure and ground state.", "The crystal lies 13 meV per atom above another structure of this formula, a measured one (COD 1010169) in space group P6_3mc.", "The ground state's bands, in r²SCAN, touch or overlap only slightly, and that functional can close a real gap."]}, "run_times": {"this_property": ["r²SCAN+SOC single point with band energies, 6 runs (2 atoms, 12×12×12 k-mesh): from 7 s (bands at 56 k-points) to 8 s (bands at 3 k-points) on 4 vCPUs (AMD EPYC), summing to 45 s.", "Gaussian-process model of a hybrid's correction to the bands, 4 runs: 1 to 2 s each on 4 vCPUs (AMD EPYC), summing to 6 s.", "HSE06+SOC single point with band energies, 3 runs (2 atoms, 6×6×6 k-mesh, light settings): from 17 s (bands at 20 k-points) to 19 s (bands at 28 k-points) on 16 vCPUs (AMD EPYC), summing to 54 s.", "BoltzTraP2, band interpolation and Boltzmann transport (2 atoms, 8 bands, 139 irreducible k-points): 26 s on 4 vCPUs (AMD EPYC).", "BoltzTraP2, band interpolation and search for valleys (2 atoms, 8 bands, 139 irreducible k-points): 36 s on 4 vCPUs (AMD EPYC).", "Together these used 22 vCPU-minutes."]}}